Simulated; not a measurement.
{"step": "chd* → cyclo[CH2CHCHCHCHCH]* + H*", "abbreviations": {"chd": "1,3-cyclohexadiene, C6H8"}, "face": "γ-TiAl(110)", "about": "Part of a network of reactions for the thermal atomic layer deposition of TiAl on itself. The slab was cut from the crystal at rev-vdW-DF2's lattice (a = 2.808, c = 4.064 Å), and is 8.4 Å thick, with its lowest 57% of atoms held and Al outermost. Its indices are those of the usual four-atom cell, whose a is √2 times that one. In rev-vdW-DF2 it had the lowest surface energy, by only 1 to 3%, of 8 endings of 5 low-index faces that aren't polar, each in its smallest cell, at chemical potentials midway between those of the film's equilibria with its two neighbouring solids. In rev-vdW-DF2's tests of this slab with Cl, CO and an adatom, a finer k-mesh than the energies' moved an energy of adsorption by up to 0.02 eV (1.3%), a wider cell (where the site was the same) by 0.02 eV (1.4%), and more held layers by 0.09 eV (6.0%), where the percentages are of those energies' mean size. The film is taken to be this form of the crystal, though it may grow in another, or be amorphous. The clean slab has no moment in rev-vdW-DF2, but r²SCAN+rVV10 has a magnetic state that is 5 meV an atom lower, which isn't used.", "method": "Plane-wave PAW DFT in our DFT code. rev-vdW-DF2 made the structures and vibrations, from starts that learned potentials proposed, and r²SCAN+rVV10, optB88-vdW and RPBE are single points on those structures. optB88-vdW is close kin to rev-vdW-DF2, so their agreement shows little, and RPBE has no dispersion, so it binds large fragments too weakly. A star marks what is adsorbed. Each fragment is alone in its cell on a clean face, where a film that grows is crowded and rough. Energies are electronic, with no zero-point energy unless they say so. The slab is Al48Ti36, with its lowest 48 atoms held, in a cell of 1.37 nm² by 25 Å, with a dipole correction. Its k-mesh is 2×2 shifted for structures and 3×3 for energies, which are extrapolated from a Gaussian smearing of 0.2 eV. Each energy had a search for lower electronic states. rev-vdW-DF2's also tested for a magnet, and the other methods have spin only where it found one. Wavenumbers are with the slab held still, so by the reduced mass the stretch of a bond to one of its atoms is too low, by up to about half where that atom is much the lighter. Reactants and products are each at their lowest found, and apart, from runs that aren't among those timed here. Free molecules and solids were relaxed in rev-vdW-DF2 too, in cells and meshes of their own, and each method has one cutoff for them and the slab. Atoms count as bonded within 1.22 times the sum of their covalent radii plus 0.1 Å, and hollows of different stacking aren't told apart.", "search": "The learned potential PET-MAD began 18 scans and 40 guesses with the bonds half made, and refined the lowest, which it also tried at 24 other places. Another learned potential climbed from 32 copies of the lowest tops. DFT tried 4 of the lowest paths, and a lower one may exist. Moves between sites and conformers are taken to be faster than the step. One calculator jumped between all these structures, which is the likely cause of any warning on its trajectory's energy.", "known_errors": ["Against 15 barriers of small molecules on Ru, Rh, Ir and NiAl, derived from measurements (three are those of functionals that match molecular beams, one of them RPBE), the mean absolute error was 0.41 eV (46% of the mean size) in rev-vdW-DF2, 0.50 (55%) in r²SCAN+rVV10, 0.35 (39%) in optB88-vdW and 0.16 (18%) in RPBE. On average rev-vdW-DF2 put the 7 from the gas 0.56 eV (77%) too low, the 5 splittings on the surface 0.29 eV (31%) too low and the 3 recombinations 0.28 eV (22%) too high. In rev-vdW-DF2, 29 differences between them of over 0.2 eV (0.87 on average) were 58% off, and 86% had the right sign. So rev-vdW-DF2 missed our pass mark (0.2 eV and 25%, with differences under 50% off and 85% right in sign). RPBE met it. Trends between faces are barely tested. No measured case had a halogen, a precursor or a large ligand, or was on Mo or a silicide.", "A random 162 steps were searched again on PET-MAD alone, about three times as hard and from another seed. In rev-vdW-DF2 its top was over 0.1 eV lower (about 14% of a typical barrier) in 24, and that much higher in 11. Only 10 of the lower ones were converged saddles that lead to the products, and those were at most 0.5 eV lower.", "As a test of the program alone, VASP made r²SCAN+rVV10 single points on the same structures for 1099 steps of smaller fragments without spin. Its barriers differed from our DFT code's by a mean 0.004 eV (0.6% of their mean size), and by at most 0.03."], "outcome": "The top is a saddle that was converged on DFT's forces, with a negative curvature along its mode. DFT relaxations from its two sides gave the structures before and after it. Those could stop at 0.05 eV/Å, so either may be a shelf and no true minimum.", "top_above_the_reactants_eV": {"rev-vdW-DF2": 0.78, "r²SCAN+rVV10": 0.83, "optB88-vdW": 0.83, "RPBE": 1.02, "range": "0.24 eV, 28% of their mean size (0.05 eV without RPBE)"}, "top_above_the_free_molecule_eV": {"rev-vdW-DF2": 0.13, "r²SCAN+rVV10": 0.16, "optB88-vdW": 0.15, "RPBE": 1.21, "range": "1.08 eV, 262% of their mean size (0.03 eV without RPBE)", "signs": "agree"}, "reaction_energy_eV": {"rev-vdW-DF2": -0.31, "r²SCAN+rVV10": -0.33, "optB88-vdW": -0.31, "RPBE": -0.1, "range": "0.23 eV, 88% of their mean size (0.02 eV without RPBE)", "signs": "agree"}, "rates": {"about": "By transition-state theory, at kT/h over the highest in free energy of the top and the two sides, with no tunnelling, diffusion or count of equivalent paths. Where two fragments meet, a constant is per site, and is to be multiplied by both coverages. The adsorbate's atoms vibrate harmonically on a rigid slab, with imaginary modes and those under 50 cm⁻¹ raised to that, which understates the entropy of what is loosely bound.", "°C": [200, 300, 400], "forward": {"rev-vdW-DF2_zero_point_change_to_the_top_eV": -0.21, "rev-vdW-DF2_prefactor_over_the_top_at_300_°C_per_s": "7.6e+11", "log10_rate_constant_per_s": {"rev-vdW-DF2": [5.8, 6.9, 7.7], "r²SCAN+rVV10": [5.3, 6.5, 7.3], "optB88-vdW": [5.2, 6.4, 7.3], "RPBE": [3.3, 4.8, 5.9], "range": [2.5, 2.1, 1.8], "range_without_RPBE": [0.6, 0.5, 0.4]}}, "backward": {"rev-vdW-DF2_zero_point_change_to_the_top_eV": -0.09, "rev-vdW-DF2_prefactor_over_the_top_at_300_°C_per_s": "1.1e+13", "log10_rate_constant_per_s": {"rev-vdW-DF2": [2.3, 4.2, 5.6], "r²SCAN+rVV10": [1.5, 3.6, 5.1], "optB88-vdW": [1.7, 3.8, 5.2], "RPBE": [2.0, 4.0, 5.4], "range": [0.8, 0.6, 0.5], "range_without_RPBE": [0.8, 0.6, 0.5]}}, "from_the_gas": {"about": "Of an ideal gas that is trapped at every collision, and then either leaves or takes this step, on 15 sites a nm².", "collisions_per_site_and_s_at_10_Pa": [9000.0, 8200.0, 7600.0], "log10_chance_per_collision": {"rev-vdW-DF2": [-3.9, -3.8, -3.7], "r²SCAN+rVV10": [-4.1, -4.0, -3.9], "optB88-vdW": [-4.0, -3.9, -3.8], "RPBE": [-15.3, -13.2, -11.7], "range": [11.4, 9.4, 8.0], "range_without_RPBE": [0.2, 0.2, 0.2]}}}, "in_rev-vdW-DF2": {"apart": {"chd*": "no bond to the slab", "cyclo[CH2CHCHCHCHCH]*": "C to 1 Al (×2)", "H*": "H to 1 Al and 2 Ti"}, "along_the_path": {"before": {"eV_against_the_top_on_the_structures_mesh": -0.77, "parting_C7–H8_Å": 1.11, "bonded": "C to 1 Al"}, "top": {"eV_against_the_top_on_the_structures_mesh": 0.0, "parting_C7–H8_Å": 1.61, "bonded": "C to 1 Al (×2); H to 1 Al"}, "after": {"eV_against_the_top_on_the_structures_mesh": -1.17, "parting_C7–H8_Å": 3.26, "bonded": "C to 1 Al (×2); H to 1 Al and 2 Ti"}}, "at_the_top": {"bonds_to_the_slab_Å": {"C3–Al(s)": [2.28], "H8–Al(s)": [1.95], "C13–Al(s)": [2.39]}, "own_bonds_Å": {"C1–C3": 1.44, "C3–C5": 1.42, "C5–C7": 1.39, "C7–C10": 1.52, "C1–C13": 1.39, "C10–C13": 1.51}, "bader_charge_e": -1.03, "bader_charges_e": {"C1": -0.1, "C3": -0.35, "C5": -0.03, "C7": -0.06, "C10": 0.05, "C13": -0.28}, "work_function_eV": {"clean": 4.29, "with_it": 3.94}, "largest_move_of_a_slab_atom_Å": 0.13, "wavenumbers_cm-1": "1130i 60 78 84 142 173 199 254 353 494 534 550 627 726 751 792 837 859 898 931 938 967 975 1032 1080 1131 1151 1171 1295 1316 1384 1402 1409 1463 1523 2753 2876 3020 3051 3055 3070 3074", "structure_Å": "C1 0.00 0.00 2.42; H2 1.06 -0.25 2.41; C3 -0.37 1.39 2.35; H4 0.41 2.13 2.55; C5 -1.73 1.72 2.60; H6 -2.01 2.78 2.69; C7 -2.74 0.76 2.53; H8 -3.11 0.80 0.96; H9 -3.74 1.06 2.87; C10 -2.41 -0.71 2.71; H11 -2.68 -1.03 3.74; H12 -3.04 -1.33 2.04; C13 -0.95 -1.01 2.47; H14 -0.60 -2.03 2.68; Al(s) -0.42 1.74 0.10; Al(s) -4.54 1.70 0.00; Al(s) -0.49 -1.12 0.12"}}, "notes": ["In RPBE the reactant lies above the free molecule at this structure, so that method's rates here mean little.", "No barrier was sought between the gas and its adsorbed state."], "run_times": ["a search for a fragment's poses with the learned potential PET-MAD (98 atoms): 703 s on 16 vCPUs (AMD EPYC).", "a search for a step's saddles with the learned potential PET-MAD (98 atoms): 491 s on 16 vCPUs (AMD EPYC).", "rev-vdW-DF2 search for a saddle and its ends in our DFT code, with the learned potential PET-MAD choosing the steps, 2 runs (98 atoms): 583 to 774 s each on 16 vCPUs (AMD EPYC).", "rev-vdW-DF2 relaxation of a slab in our DFT code (84 atoms): 24 s on 16 vCPUs (AMD EPYC).", "rev-vdW-DF2 single point on a slab in our DFT code, with a search for lower electronic states, 3 runs (84 to 98 atoms): 22 to 587 s each on 16 vCPUs (AMD EPYC, Intel Xeon).", "r²SCAN+rVV10 single point on a slab in our DFT code, with a search for lower electronic states, 2 runs (84 to 98 atoms): 85 to 352 s each on 16 vCPUs (AMD EPYC, Intel Xeon).", "optB88-vdW single point on a slab in our DFT code, with a search for lower electronic states, 2 runs (84 to 98 atoms): 35 to 54 s each on 16 vCPUs (AMD EPYC).", "RPBE single point on a slab in our DFT code, with a search for lower electronic states, 2 runs (84 to 98 atoms): 26 to 139 s each on 16 vCPUs (AMD EPYC, Intel Xeon).", "searches for saddles and their ends with a learned potential, and not DFT (98 atoms): 7 s on one shared H100.", "rev-vdW-DF2 force constants of an adsorbate by finite differences in our DFT code, 3 runs (98 atoms): 409 to 1,268 s each on 16 vCPUs (AMD EPYC, Intel Xeon)."]}